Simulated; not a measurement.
{"formula": "KOsF6", "space_group": "R-3", "property": "Mössbauer parameters", "of": {"nucleus": "189Os"}, "method": {"name": "r²SCAN", "program": "dft", "known_error": "These runs use the DFT code's usual PAW data, as the ground state did."}, "notes": ["The parameters are for atoms at rest. Velocities are for the γ ray of 36.2 keV. The coupling is eQVzz, for the ground level's tabulated quadrupole moment Q of +860 mb (Stone, IAEA, INDC(NDS)-0833, 2021).", "The hyperfine field rests on the calculated magnetic order, leaves out its orbital and dipolar parts, which can be as large, and isn't given as a value. It has hardly been tested at this nucleus, and may be several times off.", "The isomer shift is against a source of ¹⁸⁹Ir, from the density at the nucleus by a straight line that is fitted to the measured shifts of 5 sites. So few sites, none of them in an alloy, make the known error itself unsure, and three of them are complex ions, which we calculated in salts of our own choice. We haven't compared this nucleus's calculated couplings with measured ones.", "Spin–orbit coupling is left out, which can move the gradients at and beside Os. In our tests it moved some heavy elements' by next to nothing, and Bi's in Bi₂Se₃ by over half.", "The gradients are those of the magnetic state, whose order, uneven filling of the orbitals or slight distortion can give a site a gradient or an asymmetry that the structure's symmetry forbids.", "The gradient at Os depends on how its open d shell is filled, which spin–orbit coupling, left out here, can change. In our tests on four salts of Fe with nearly degenerate d orbitals, the splittings were mostly 1.6 to 3 times too large.", "The remaining notes are on the crystal's structure and ground state.", "With spin–orbit coupling a gap in r²SCAN is usually too narrow, so it needn't be nearer the real one than the gap without.", "The magnetic orders were compared without spin–orbit coupling, which is strong on Os, and can change which is lowest.", "r²SCAN can choose the wrong magnetic order, or give one to a crystal that really has none."], "caution": "The crystal's structure or ground state is in some doubt; see the notes after the results.", "structure": {"cell": {"a": 7.423, "c": 7.359}, "sites": [["K", "3a", 0, 0, 0], ["Os", "3b", 0, 0, 0.5], ["F", "18f", 0.0627, 0.2284, 0.6529]], "relaxed_in": "r²SCAN", "starting_structure": "a measured one from the Crystallography Open Database"}, "values": {"sites": {"Os": {"isomer_shift_mm_per_s": 0.21, "quadrupole_coupling_mm_per_s": -2.34, "Vzz_1e21_V_per_m2": -3.29, "asymmetry": 0, "Vzz_axis": "along c", "contact_hyperfine_field_T": null}}}, "ground_state": {"method": "r²SCAN", "program": "dft", "energy_above_hull_meV_per_atom": 0, "magnetic_order": "antiferromagnetic"}, "notes_on_the_results": {"notes": ["At Os the calculation gives a contact hyperfine field of size 132.9 T.", "By Löwdin's projections in the DFT code, Os's d orbitals hold 5.35 electrons, and dxy + dx²−y² − (dxz + dyz)/2 − dz² is +0.02, with z along the axis of Vzz. These counts move charge from anions to cations, so they compare only between sites with like neighbours, and to about 0.03 electron. A positive imbalance makes Vzz more positive, but uneven p orbitals, which aren't counted, often outweigh it.", "The remaining notes are on the crystal's structure and ground state.", "Without a U, the gap in r²SCAN of a compound with moments on an open d shell can be several times too narrow."]}, "run_times": {"this_property": ["r²SCAN single point with electric field gradients (16 atoms, 162 k-points, spin-polarised): 39 s on 4 vCPUs (Intel Xeon).", "r²SCAN single point (16 atoms, 162 k-points, spin-polarised): 13 s on 16 vCPUs (AMD EPYC).", "Together these used 6.1 vCPU-minutes."]}}